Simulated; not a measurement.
{"material": "amorphous In₉₅Si₅ oxide", "nominal_atomic_percent": {"In": 37.62, "O": 60.4, "Si": 1.98}, "how_its_cells_were_made": "The learned potential PET-MAD-S 1.6 cooled 6 melts of about 101 atoms (starting temperature 3200 to 3300 K) at 70 to 210 K/ps, with its pressure corrected to DFT's, to 45% of their starting temperature, and then to 300 K in a few ps. VASP, in r²SCAN+rVV10 without spin, then relaxed each glass's atoms and volume at 0 K. Springs kept the hot anions from pairing. So fast a quench leaves more disorder than a real glass has, and the composition may really crystallise or unmix.", "cell": "Number 4 of 6. One cell's values scatter about the glass's.", "atoms_in_the_cell": {"In": 38, "O": 61, "Si": 2}, "structure": {"method": "A learned potential's quench, last relaxed in r²SCAN+rVV10 by our DFT code.", "cubic_cell_side_angstrom": 11.108, "positions_angstrom": {"In": [[8.85, 6.37, 9.02], [5.88, 0.01, 1.31], [1.67, 3.34, 0.19], [2.61, 0.26, 1.76], [0.83, 3.16, 7.37], [7.61, 0.99, 9.76], [7.21, 5.31, 1.38], [0.78, 5.29, 4.52], [9.13, 4.12, 6.23], [4.86, 3.19, 0.5], [0.59, 0.86, 4.3], [10.07, 3.22, 2.76], [10.9, 8.96, 5.48], [3.68, 7.57, 7.11], [3.4, 5.61, 2.4], [6.64, 4.34, 9.11], [0.07, 5.96, 0.71], [8.86, 6.44, 4.07], [9.62, 0.39, 6.95], [8.6, 8.22, 1.16], [0.21, 0.82, 10.2], [9.7, 3.68, 10.14], [6.29, 1.95, 6.52], [4.01, 4.4, 6.3], [10.43, 8.99, 9.87], [0.84, 8.36, 2.47], [3.65, 1.86, 8.62], [0.73, 6.64, 7.99], [7.81, 8.09, 6.84], [6.23, 8.14, 9.88], [9.08, 0.25, 1.6], [1.68, 10.07, 7.75], [6.65, 2.97, 3.51], [7.08, 10.18, 4.13], [3.02, 8.67, 10.65], [3.03, 2.82, 3.82], [4.96, 8.23, 1.81], [3.58, 5.64, 9.86]], "O": [[9.88, 4.62, 4.28], [3.39, 3.29, 10.03], [10.02, 7.9, 7.92], [2.75, 2.71, 6.88], [3.91, 9.66, 7.02], [10.66, 10.7, 8.61], [1.39, 8.52, 9.35], [7.55, 10.73, 0.18], [9.05, 6.34, 2.0], [2.88, 4.9, 4.55], [5.5, 4.28, 2.17], [8.62, 4.18, 8.26], [10.81, 7.95, 0.73], [4.91, 2.87, 4.86], [6.82, 5.86, 3.88], [8.56, 6.28, 6.13], [8.54, 9.54, 2.72], [0.45, 2.84, 9.39], [6.65, 7.37, 0.89], [1.85, 5.38, 10.9], [0.5, 10.9, 6.16], [6.04, 10.99, 5.81], [2.82, 5.71, 7.79], [2.61, 0.81, 3.73], [7.66, 2.93, 5.34], [8.46, 8.23, 10.18], [7.89, 1.14, 7.76], [2.45, 9.35, 1.45], [1.59, 8.16, 6.66], [4.3, 1.23, 1.06], [10.36, 2.28, 6.4], [3.0, 3.63, 1.85], [8.89, 9.75, 5.84], [9.34, 1.71, 10.72], [1.24, 1.42, 0.8], [5.19, 0.64, 8.06], [2.24, 0.38, 9.14], [1.34, 6.25, 2.56], [4.2, 7.61, 9.18], [10.49, 10.42, 0.32], [0.89, 3.03, 3.99], [7.09, 0.91, 2.88], [6.55, 8.22, 5.04], [4.97, 9.49, 11.05], [8.16, 5.04, 10.63], [4.52, 7.09, 3.54], [5.0, 6.34, 5.99], [6.32, 2.48, 10.23], [5.35, 3.5, 7.66], [0.25, 5.03, 6.64], [6.89, 6.7, 8.44], [10.01, 1.21, 3.14], [5.4, 5.08, 10.59], [10.72, 5.74, 9.63], [6.43, 9.36, 7.95], [8.11, 3.54, 2.15], [10.82, 7.27, 4.34], [5.38, 9.87, 2.88], [10.82, 3.94, 0.93], [0.48, 9.89, 3.7], [3.67, 6.97, 0.78]], "Si": [[5.38, 10.37, 7.19], [5.75, 6.84, 4.6]]}}, "density": {"method": "The volume that VASP's r²SCAN+rVV10 gave after the learned potential's quench.", "known_error": "It was 4% from the measured density (root mean square) in 45 oxide glasses and dense films.", "g_per_cm3": 6.54}, "thermal_conductivity": {"method": "Calculated by the harmonic theory of Allen and Feldman, in r²SCAN+rVV10 without spin, by our plane-wave PAW DFT code. That relaxed the cell's atoms again at its volume, to 0.003 eV/Å, and found its force constants by perturbation theory, at 500 eV and Γ. They were interpolated to 4×4×4 wavevectors, with the long-ranged forces of the Born charges. A mode's diffusivity sums its couplings to the others by the heat flux, and we gave that sum's delta function a Gaussian's standard deviation of 0.99 meV, which is four spacings of the lower half of the modes. The modes have Bose–Einstein statistics, and the structure is frozen at every temperature. Anharmonicity, the long free paths of sound waves, any electrons' heat and a film's interfaces are left out.", "known_error": "It usually reads low, and it failed its check on films. For about 55 bulk oxide glasses at room temperature, it gave a median 0.8 of the measured value, and 0.65 to 1.1 for eight in ten. About a quarter of those were measured as diffusivities, which we multiplied by our own heat capacities. For 19 oxide and nitride films the median was 0.8 too, but that range was 0.5 to 1.6, and it predicted the changes between one laboratory's films no better than assuming none. In–Zn and In–Ga–Zn oxides read 0.45 to 0.75, and no oxide of Hf or Zr could be checked. Other temperatures are nearly unchecked, and the cold values can be much lower still, as Si₃N₄'s was at 100 K.", "at_300_k_w_per_m_k": 0.701, "along_x_y_and_z_at_300_k_w_per_m_k": [0.712, 0.749, 0.641], "by_temperature_w_per_m_k": {"100 K": 0.407, "150 K": 0.526, "200 K": 0.608, "250 K": 0.663, "300 K": 0.701, "400 K": 0.746, "500 K": 0.77, "600 K": 0.785}}, "dielectric_response": {"method": "Perturbation theory in r²SCAN+rVV10 by our DFT code, on a shifted 2×2×2 mesh, with the ions' part from the harmonic modes at Γ. One soft mode can dominate that part in a cell.", "known_error": "These weren't themselves checked against measurements. In 356 oxide cells both constants were a median 2% above those of a method in VASP, whose static constant erred by about 25% against measured oxides. That one was 1.6 to 1.8 times too high for five of nine films with much La or Zr, and only 0.4 to 0.6 of the four highest measured constants, those of Nb₂O₅, SrTa₂O₆, LaLuO₃ and a bismuth borate.", "electronic_dielectric_constant": 4.36, "static_dielectric_constant": 14.2, "mean_born_charges_e": {"In": 3.22, "O": -2.12, "Si": 3.41}}, "notes_on_the_results": {"remarks": ["1 of the 6 melts showed Bragg peaks at first, and ended amorphous only when cooled again, faster."]}, "run_times": ["r²SCAN+rVV10 relaxation, perturbation theory with a field and Allen–Feldman sums in our DFT code (101 atoms): 649 s on 16 vCPUs (AMD EPYC)."]}